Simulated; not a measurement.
{"formula": "Cs2AgRhBr6", "space_group": "Fm-3m", "property": "band gap", "method": {"name": "HSE06, without phonons or spin–orbit coupling, but for the values that name the coupling", "program": "dft", "known_error": "In our tests on 13 compounds of Ru, Rh or Os without moments, to which it gave under 2.3 eV, HSE06's gap was always wider than the measured one, by 0.35 eV on average."}, "notes": ["The change that spin–orbit coupling makes to the gap is from HSE06 made self-consistent with it."], "structure": {"cell": {"a": 10.606}, "sites": [["Cs", "8c", 0.25, 0.25, 0.25], ["Ag", "4a", 0, 0, 0], ["Rh", "4b", 0.5, 0.5, 0.5], ["Br", "24e", 0.2626, 0, 0]], "relaxed_in": "r²SCAN+rVV10", "starting_structure": "a calculated one from the Alexandria database"}, "values": {"band_gap_eV": 1.54, "gap_type": "indirect", "valence_top_at": "L", "conduction_bottom_at": "X", "least_direct_gap_eV": 1.69, "least_direct_gap_at": "X", "band_gap_with_spin_orbit_eV": 1.4, "least_direct_gap_with_spin_orbit_eV": 1.56}, "ground_state": {"method": "r²SCAN+rVV10", "program": "dft", "energy_above_hull_meV_per_atom": 10, "band_gap_eV": 0.61, "magnetic_order": "none"}, "run_times": {"this_property": ["HSE06 single point (10 atoms, 4×4×4 k-mesh): 16 s on 16 vCPUs (Intel Xeon).", "r²SCAN+SOC single point with band energies (10 atoms, 4×4×4 k-mesh, with a search for the band edges over many further k-points): 10 s on 16 vCPUs (Intel Xeon).", "HSE06+SOC single point (10 atoms, 4×4×4 k-mesh): 88 s on 16 vCPUs (Intel Xeon).", "r²SCAN single point, 2 runs (10 atoms): 6 s (3×3×3 k-mesh) and 9 s (5×5×5 k-mesh) on 4 vCPUs (Intel Xeon).", "r²SCAN single point with band energies, 2 runs (10 atoms, 5×5×5 k-mesh): 9 s (bands at 11 k-points) and 18 s (bands at 33 k-points) on 4 vCPUs (Intel Xeon).", "Together these used 33 vCPU-minutes."]}}